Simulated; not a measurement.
{"formula": "C5H5ClN2", "space_group": "P2_1/c", "property": "Bader charges", "method": {"name": "r²SCAN+rVV10, with Bader's analysis of the density", "program": "our DFT code", "known_error": "In our tests on over 100 crystals, our DFT code's and VASP's mean charges of an element differed by 0.01 e in the median, and by about 0.3 e at most, in perchlorates, where our DFT code's match a calculation with all the electrons."}, "notes": ["Sites are numbered by element in the order of the structure's list, and are given only where an element's atoms differ by 0.05 e or more.", "A Bader charge is not an oxidation state: in a salt it's usually smaller, and in an alloy it also counts how the atoms share the space.", "Our own script averages the atoms' charges, and gives any maximum of the density on a bond between two like atoms of a non-metal or metalloid to those atoms.", "The remaining notes are on the crystal's structure and ground state.", "In a crystal of molecules, the gap in r²SCAN+rVV10 was typically 35 to 45% narrower than by G₀W₀ in our tests."], "values": {"mean_charges_e": {"C": 0.34, "H": 0.24, "N": -1.31, "Cl": -0.26}, "charges_of_unlike_sites_e": {"C1": 0.53, "C2": 1.14, "C3": -0.03, "C4": 0.04, "C5": 0.01, "H1": 0.5, "H2": 0.09, "H3": 0.44, "H4": 0.07, "H5": 0.08}, "mean_basin_volumes_Å3": {"C": 9.9, "H": 5.2, "N": 16.6, "Cl": 28.4}}, "structure": {"cell": {"a": 11.05, "b": 5.149, "c": 9.64, "beta": 89.87}, "sites": [["C", "4e", 0.1497, 0.2624, 0.2693], ["C", "4e", 0.1796, 0.5788, 0.9223], ["C", "4e", 0.2694, 0.2652, 0.2266], ["C", "4e", 0.3038, 0.5808, 0.886], ["C", "4e", 0.3485, 0.0895, 0.2888], ["H", "4e", 0.0466, 0.7098, 0.0523], ["H", "4e", 0.0846, 0.1012, 0.7266], ["H", "4e", 0.1854, 0.6257, 0.5637], ["H", "4e", 0.3015, 0.0971, 0.6502], ["H", "4e", 0.4439, 0.0867, 0.2628], ["N", "4e", 0.1056, 0.0971, 0.3637], ["N", "4e", 0.1314, 0.7469, 0.0141], ["Cl", "4e", 0.4001, 0.7066, 0.4711]], "relaxed_in": "r²SCAN+rVV10", "starting_structure": "a measured one from the Crystallography Open Database"}, "ground_state": {"method": "r²SCAN+rVV10", "program": "our DFT code", "energy_above_hull_meV_per_atom": 277, "magnetic_order": "none"}, "notes_on_the_results": {"notes": ["The remaining notes are on the crystal's structure and ground state.", "Its volume ends 8% smaller than in the measured structure from which it began. The calculation leaves out thermal and zero-point expansion."]}, "run_times": {"this_property": ["Our DFT code, r²SCAN+rVV10 single point with Bader charges (52 atoms, 72 k-points): 18 s on 16 vCPUs (AMD EPYC)."]}}